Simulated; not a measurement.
{"material": "amorphous Sn₈₀In₂₀ oxide", "family": "amorphous oxide semiconductors", "design": {"base": "Sn", "second": "In", "second_percent": 20, "third": null, "third_percent": 0, "fourth": null, "fourth_percent": 0}, "nominal_atomic_percent": {"In": 6.9, "O": 65.52, "Sn": 27.59}, "method": "One cell of this glass, which learned potentials quenched from the melt and DFT then relaxed. One cell's values scatter about the glass's. Springs kept the hot anions from pairing. So fast a quench leaves more disorder than a real glass has, and the composition may really crystallise or unmix. VASP then calculated the cells in r²SCAN+rVV10 at one k-point, without spin. A cell counts as relaxed if no force is over 0.15 eV/Å. A learned potential proposes how the ions follow a strain or a field, and directions in which it slides are pinned. That can leave one cell's modulus a fifth too high. The moduli are Voigt's averages, an upper bound. Neighbours are counted within 1.32 times the cation's usual distance to its three nearest anions, and their means are over the cations. The mean bond length averages each kind of bond's median. The formation energy is from the elements' crystals and molecules, whose runs had their own cutoff and k-meshes, with no correction. The electrons' responses are plain r²SCAN's. ε∞ is from our DFT code, by perturbation theory on a 3×3×3 mesh, with the cells as VASP had relaxed them. The ions' part of κ is VASP's, with Born charges from a finite field at one k-point. The spectrum is VASP's, of independent electrons on a 3×3×3 mesh, with the empty bands raised by HSE06's shift. Tauc's line is fitted where α is 30,000 to 200,000 per cm, and no gap is given where it ends well below the cells' lowest transitions. The index is at 633 nm, from our DFT code's ε∞, with that spectrum's dispersion.", "check_against_measurements": {"summary": "Against measurements on dense films and bulk glasses of oxides and oxynitrides, this method's mean error, and its root-mean-square error in a change, were: density 1% low and 5% (45 cases); Young's modulus 18% low and 21% (29 cases); index 1% high and 3% (34 cases); dielectric constant κ 3% low and 37% (76 cases); Tauc gap 13% low and 23% (31 cases, and 1 with no value). Over amorphous materials of all sorts, they were 1% high and 2% for 50 bond lengths, and 1% high and 13% for 53 coordination numbers. No formation energy or thermal conductivity was compared. Those cases had ε∞ from VASP's finite field at one k-point, so the index and κ with our DFT code's ε∞ haven't been compared with measurements.", "properties": {"density": {"bar": "met", "least_change_taken_as_resolved": "12%"}, "Young's modulus": {"bar": "missed, with an error in a change of 21% (23% among films), against a bar of 11% and 64% for predicting no change", "least_change_taken_as_resolved": "26%"}, "refractive index": {"bar": "missed, with an error in a change of 4.1% among films, against a bar of 3.5% and 19% for predicting no change", "least_change_taken_as_resolved": "7%"}, "dielectric constant κ": {"bar": "missed, with an error in a change of 37% (45% among films), against a bar of 15% and 90% for predicting no change", "least_change_taken_as_resolved": "57%"}, "mean bond length": {"bar": "missed, with an error in a change of 2.7% among films, against a bar of 2% and 22% for predicting no change", "least_change_taken_as_resolved": "4%"}, "mean coordination number": {"bar": "missed, with an error in a change of 13% (15% among films), against a bar of 10% and 69% for predicting no change", "least_change_taken_as_resolved": "17%"}}}, "atoms_in_the_cell": {"In": 8, "O": 68, "Sn": 28}, "density_g_per_cm3": 6.429, "youngs_modulus_gpa": 115.338, "mean_coordination": 5.806, "mean_bond_length_angstrom": 2.085, "formation_energy_ev_per_atom": -1.734, "static_dielectric_constant": 14.564, "refractive_index": 2.117, "tauc_gap_ev": 2.208, "bulk_modulus_gpa": 105.451, "shear_modulus_gpa": 43.765, "electronic_dielectric_constant": 4.235, "hse06_gap_between_levels_at_gamma_ev": 1.881, "failures": [], "structure_from_the_learned_potential": {"cubic_cell_side_angstrom": 11.144, "positions_angstrom": {"In": [[7.732, 8.707, 10.636], [6.98, 5.744, 6.114], [9.367, 3.942, 1.652], [1.701, 3.406, 2.266], [9.609, 0.559, 0.62], [3.263, 9.137, 9.241], [11.073, 9.056, 10.116], [2.258, 6.278, 6.532]], "O": [[4.497, 1.393, 5.224], [0.834, 6.021, 4.889], [9.169, 5.443, 11.049], [1.2, 0.2, 6.508], [10.225, 7.515, 2.581], [10.418, 2.516, 0.603], [2.738, 10.475, 4.226], [9.242, 1.741, 7.022], [5.368, 1.482, 10.5], [9.401, 10.484, 2.406], [6.392, 10.957, 2.969], [1.639, 4.334, 10.007], [7.36, 9.664, 8.765], [3.57, 6.52, 4.703], [1.667, 8.072, 3.01], [2.083, 2.203, 0.683], [3.3, 10.879, 10.428], [2.094, 5.563, 1.55], [1.054, 9.432, 0.779], [8.111, 5.44, 2.405], [2.395, 2.127, 9.005], [0.438, 0.485, 10.568], [10.245, 3.814, 6.038], [5.8, 9.565, 0.178], [0.46, 5.891, 7.709], [8.084, 8.872, 4.257], [7.609, 3.657, 6.162], [8.761, 1.231, 9.699], [7.363, 1.311, 4.98], [4.961, 9.465, 5.325], [6.356, 6.489, 4.224], [7.14, 3.702, 0.691], [4.408, 8.841, 2.813], [5.204, 5.958, 1.656], [6.459, 0.961, 7.762], [3.95, 0.425, 1.967], [6.466, 6.879, 10.326], [8.99, 5.579, 7.741], [7.808, 10.168, 6.375], [7.315, 3.61, 8.899], [0.605, 6.907, 10.476], [3.652, 7.661, 10.885], [4.271, 4.843, 10.142], [9.409, 9.755, 11.058], [9.992, 0.765, 4.686], [7.027, 7.669, 7.012], [1.69, 2.276, 4.201], [0.834, 0.205, 2.492], [4.819, 8.177, 8.302], [3.431, 3.981, 3.297], [4.244, 10.552, 7.894], [3.016, 6.157, 8.522], [5.19, 3.915, 5.099], [7.241, 7.716, 1.44], [2.528, 4.144, 6.6], [5.415, 5.278, 7.359], [8.807, 2.617, 3.068], [8.795, 6.123, 4.988], [10.481, 3.695, 9.178], [2.219, 8.342, 6.195], [4.525, 2.648, 7.717], [11.125, 4.485, 2.71], [10.362, 7.929, 6.467], [10.008, 10.069, 7.962], [0.158, 9.67, 4.606], [9.378, 7.716, 9.321], [7.495, 1.024, 0.778], [1.322, 9.076, 8.618]], "Sn": [[6.082, 2.311, 6.291], [9.083, 2.546, 4.969], [3.128, 8.473, 4.395], [0.682, 2.495, 10.243], [8.391, 0.249, 7.986], [7.219, 5.67, 0.62], [5.102, 7.953, 1.213], [10.39, 5.84, 6.107], [10.362, 5.841, 9.413], [8.759, 8.477, 7.491], [0.722, 6.321, 2.899], [3.149, 3.99, 8.553], [4.845, 5.391, 3.612], [2.018, 0.148, 0.819], [8.2, 7.184, 3.345], [0.576, 9.482, 6.734], [7.211, 2.363, 10.382], [5.114, 6.319, 8.938], [5.712, 0.234, 1.03], [4.145, 1.045, 8.952], [5.89, 9.485, 7.12], [11.142, 9.38, 2.591], [8.266, 10.809, 4.096], [3.306, 3.056, 5.113], [8.999, 3.529, 7.831], [2.417, 6.024, 10.764], [0.902, 0.441, 4.562], [4.64, 10.948, 3.921]]}}, "structure_relaxed_by_dft": {"cubic_cell_side_angstrom": 11.124, "positions_angstrom": {"In": [[7.72, 8.693, 10.61], [6.974, 5.73, 6.089], [9.345, 3.935, 1.658], [1.69, 3.389, 2.254], [9.584, 0.568, 0.648], [3.261, 9.105, 9.218], [11.052, 9.072, 10.095], [2.267, 6.265, 6.517]], "O": [[4.482, 1.385, 5.216], [0.839, 6.007, 4.882], [9.157, 5.443, 11.032], [1.211, 0.206, 6.499], [10.202, 7.491, 2.571], [10.412, 2.52, 0.613], [2.726, 10.457, 4.212], [9.233, 1.74, 7.016], [5.337, 1.483, 10.482], [9.377, 10.465, 2.417], [6.381, 10.93, 2.964], [1.632, 4.328, 9.999], [7.337, 9.654, 8.748], [3.562, 6.501, 4.679], [1.663, 8.06, 3.016], [2.085, 2.195, 0.668], [3.288, 10.85, 10.406], [2.096, 5.556, 1.553], [1.057, 9.406, 0.783], [8.081, 5.423, 2.4], [2.359, 2.112, 8.971], [0.43, 0.471, 10.546], [10.238, 3.807, 6.031], [5.779, 9.556, 0.165], [0.473, 5.882, 7.706], [8.081, 8.845, 4.27], [7.593, 3.652, 6.161], [8.757, 1.255, 9.68], [7.336, 1.315, 4.973], [4.952, 9.443, 5.313], [6.337, 6.49, 4.208], [7.113, 3.686, 0.685], [4.396, 8.823, 2.803], [5.195, 5.941, 1.639], [6.472, 1.006, 7.785], [3.941, 0.434, 1.966], [6.465, 6.859, 10.29], [8.978, 5.578, 7.733], [7.788, 10.159, 6.36], [7.306, 3.652, 8.906], [0.612, 6.906, 10.47], [3.655, 7.646, 10.874], [4.276, 4.815, 10.12], [9.384, 9.755, 11.04], [9.97, 0.76, 4.699], [7.02, 7.647, 6.995], [1.685, 2.273, 4.194], [0.822, 0.217, 2.484], [4.819, 8.148, 8.286], [3.43, 3.964, 3.276], [4.254, 10.536, 7.874], [3.014, 6.154, 8.511], [5.195, 3.898, 5.078], [7.229, 7.712, 1.433], [2.522, 4.129, 6.583], [5.386, 5.271, 7.311], [8.788, 2.598, 3.062], [8.787, 6.105, 4.97], [10.466, 3.692, 9.167], [2.23, 8.331, 6.191], [4.512, 2.64, 7.718], [11.103, 4.472, 2.712], [10.349, 7.912, 6.448], [9.998, 10.059, 7.944], [0.15, 9.652, 4.603], [9.366, 7.712, 9.301], [7.475, 1.019, 0.77], [1.323, 9.064, 8.601]], "Sn": [[6.067, 2.307, 6.288], [9.064, 2.543, 4.967], [3.126, 8.458, 4.389], [0.672, 2.483, 10.223], [8.381, 0.25, 7.98], [7.205, 5.651, 0.609], [5.103, 7.941, 1.209], [10.38, 5.825, 6.101], [10.353, 5.843, 9.403], [8.75, 8.462, 7.471], [0.724, 6.308, 2.897], [3.131, 3.981, 8.538], [4.839, 5.375, 3.591], [2.012, 0.144, 0.821], [8.185, 7.169, 3.334], [0.583, 9.466, 6.72], [7.18, 2.356, 10.348], [5.117, 6.288, 8.91], [5.697, 0.234, 1.028], [4.108, 1.038, 8.941], [5.881, 9.447, 7.106], [11.119, 9.359, 2.586], [8.245, 10.788, 4.108], [3.302, 3.052, 5.094], [8.984, 3.526, 7.829], [2.417, 6.016, 10.753], [0.894, 0.444, 4.554], [4.627, 10.926, 3.913]]}}, "run_times": ["melt and quench on the learned potential PET-MAD-S 1.6, 6 runs (96 to 104 atoms): 1,896 to 4,883 s each on 16 vCPUs (AMD EPYC, Intel Xeon).", "r²SCAN response to a field in our DFT code, 4 runs (96 to 104 atoms): 28 to 31 s each on one H100."]}